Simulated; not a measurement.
{"material": "amorphous SiO₂/largely crystalline HfO₂ with an oxide layer of 50% Ba and 50% W", "family": "dipole layers between amorphous silica and largely crystalline hafnia", "design": {"dopant": "Ba", "codopant": "W", "share": 50}, "added_cations_1e14_per_cm2": {"Ba": 3.63, "W": 3.63}, "method": "Learned potentials made this structure. NEP89 quenched the two films, and PET-MAD relaxed them, and then, with every mass set to 25 u, melted the middle of the stack at 5000 K, held it at 3200 K for 4.5 ps, cooled it to 1400 K in 9 ps and then to 100 K, and relaxed it. r²SCAN at 500 eV (PAW, Γ point, dipole correction) then relaxed it for up to 12 steps, towards 0.12 eV/Å. Atoms tagged 0 stayed where the potentials put them, and those tagged 2 moved as one body. The undoped stacks' and crystalline oxides' values were calculated beforehand in the DFT code, with the same PAW files. A threshold shift is the vacuum step of a blank, which is the same stack with a layer of HfO₂, less this stack's.", "check_against_measurements": "This method missed its check: for six elements, differences between mean shifts were 0.32 V off, where 0.25 was allowed and predicting no change gives 0.44. That supports a large change's direction, and not its size. The other quantities are unchecked. No measured shift was compared for Ba. No measured shift was compared for W.", "limits": "There is no silicon channel, gate metal or fixed charge, and the layer was put at the interface by hand. The potentials have no explicit long-range electrostatics. PET-MAD's energies favour large dipoles more than r²SCAN's do, so it probably exaggerates differences between layers. The slab's free faces can set its gap. The melt's height is fixed by an assumed volume for each oxide, which the added thickness mostly repeats.", "note": "This is one small glass. Its step scatters from glass to glass by 0.6 to 1.2 V, depending on the layer, so only the mean of many is a prediction. A state's shares are as the DFT code divides it among the atoms, and another division would give other shares.", "zero_of_the_shifts": "The blank only adds HfO₂ to HfO₂, which should shift nothing, yet its vacuum step lies 0.26 ± 0.05 V from that of the stack with no layer, for an unknown cause. So the zero of these shifts is unsure by about that much, and those from the blank were mostly more negative than the measured ones.", "threshold_shift_of_all_cells_V": {"mean": -0.804, "standard_error": 0.086, "cells": 128, "mean_from_the_stack_with_no_layer": -0.54}, "r2SCAN": {"vacuum_step_hafnia_less_silica_eV": -1.947, "slab_gap_eV": 2.797, "highest_filled_state_shares": {"O": 0.93, "Si": 0.04, "Hf": 0.0, "Ba": 0.02, "W": 0.0}, "lowest_empty_state_shares": {"O": 0.39, "Si": 0.01, "Hf": 0.09, "Ba": 0.01, "W": 0.5}, "threshold_shift_V": 0.272, "largest_force_left_eV_per_angstrom": 2.209, "dopants": {"Ba": {"effective_coordination_number": 5.55, "oxygen_bond_angstrom": 2.666, "share_of_its_oxygens_on_Si": 0.35, "share_of_its_oxygens_on_Hf": 0.35}, "W": {"effective_coordination_number": 4.19, "oxygen_bond_angstrom": 1.822, "share_of_its_oxygens_on_Si": 0.11, "share_of_its_oxygens_on_Hf": 0.44}}, "Si_O_Si_bridges": 45, "oxygens_on_one_Si": 6, "O_O_bonds": 0}, "structure_from_the_learned_potentials": {"cell_angstrom": [10.5, 10.5, 30.0], "elements": "O O O Si O O O Si Si Si O O O O Si O O O O O O O O O O Si Si O O O Si Si O Si O O Si O O O Si Si Si O Si O O Si O O O O O O O O Si O Si O O Si Si O Si O Si Si O Si O O O Hf O O Hf O O Hf O O O Hf O O Hf Hf Hf O O Hf Hf O O O Hf Hf O O O O O O O Hf O Hf Hf Hf O O O O O O O Hf O O Hf O O Hf O Hf O O O Hf Hf O Hf O O O O O O O O Hf Hf O O O O O O Ba O O W W O O W Ba O W O O O O Ba Ba O O", "tags": "100111011010110110000010100110101110001000001010011100100010110000110111221221111112122221112211212222122111121212221111221121111111212112222121111111111111111111111111", "positions_angstrom": [[8.125, 7.299, 16.515], [8.244, 7.063, 5.132], [1.873, 1.411, 6.951], [4.407, 5.369, 13.727], [2.257, 2.644, 12.584], [0.885, 4.719, 12.044], [1.326, 9.439, 7.22], [6.647, 6.425, 10.532], [10.004, 2.627, 9.612], [7.905, 9.722, 8.427], [6.505, 2.046, 15.265], [9.821, 8.393, 6.41], [7.491, 7.671, 11.132], [1.964, 1.29, 14.809], [4.308, 3.884, 6.34], [2.679, 0.08, 12.396], [5.576, 3.359, 10.29], [9.495, 9.501, 8.757], [7.973, 9.884, 5.217], [5.726, 4.216, 5.617], [7.394, 2.097, 5.484], [3.8, 10.243, 7.445], [0.232, 0.972, 12.774], [7.485, 3.846, 7.534], [7.307, 5.952, 9.136], [7.238, 3.66, 5.921], [0.405, 1.994, 6.7], [0.974, 2.808, 10.206], [6.919, 5.215, 11.593], [1.698, 5.361, 7.687], [3.551, 6.779, 11.182], [2.68, 9.256, 8.068], [3.162, 3.92, 10.448], [2.236, 9.556, 11.177], [9.417, 1.376, 10.495], [7.784, 0.582, 7.547], [1.443, 4.853, 6.157], [3.001, 4.612, 5.646], [5.145, 4.017, 13.044], [8.394, 4.509, 5.142], [8.338, 4.94, 8.392], [3.43, 1.327, 7.341], [1.965, 6.646, 8.626], [0.536, 7.417, 8.683], [7.233, 9.318, 11.325], [4.382, 4.26, 7.944], [9.165, 4.043, 9.499], [0.031, 8.687, 7.813], [7.431, 8.528, 7.389], [2.615, 9.758, 9.619], [3.053, 8.248, 11.664], [6.063, 9.534, 12.333], [0.649, 3.451, 6.064], [0.347, 5.81, 5.353], [7.054, 9.832, 9.775], [4.195, 2.248, 6.253], [9.213, 5.822, 5.668], [9.158, 5.789, 7.295], [6.122, 3.794, 11.762], [9.852, 1.128, 5.82], [2.456, 6.311, 10.093], [1.792, 1.217, 13.176], [8.248, 0.815, 5.993], [3.086, 7.684, 8.008], [8.273, 8.459, 5.974], [10.147, 2.132, 8.096], [1.793, 3.656, 11.329], [4.214, 3.376, 9.354], [3.798, 1.894, 8.813], [9.968, 0.227, 11.535], [0.611, 9.63, 11.104], [5.048, 6.75, 10.496], [9.119, 1.043, 22.592], [5.196, 9.88, 23.293], [8.987, 3.814, 22.322], [3.922, 2.737, 24.49], [5.395, 6.2, 22.98], [1.826, 9.832, 20.45], [9.48, 7.96, 22.263], [3.043, 8.111, 20.481], [1.688, 6.604, 21.132], [9.656, 5.896, 20.873], [0.036, 6.784, 14.695], [2.815, 7.763, 24.237], [8.956, 9.886, 17.852], [1.027, 4.413, 22.797], [5.289, 2.667, 22.95], [7.749, 1.0, 24.128], [0.358, 6.409, 22.78], [1.994, 4.549, 19.226], [3.904, 2.599, 16.44], [7.956, 0.925, 20.555], [2.575, 4.416, 24.1], [3.376, 9.718, 24.685], [1.733, 7.851, 18.91], [7.192, 6.87, 21.934], [10.457, 2.611, 23.057], [3.558, 4.211, 20.444], [5.995, 8.148, 23.782], [6.844, 5.988, 24.478], [3.782, 4.32, 22.455], [6.31, 4.386, 22.573], [4.516, 2.5, 20.855], [8.709, 9.521, 24.091], [1.121, 8.358, 23.327], [0.612, 6.128, 19.377], [6.663, 0.641, 19.094], [5.534, 6.128, 18.79], [8.55, 4.102, 20.249], [7.97, 7.622, 23.652], [1.527, 3.166, 16.996], [9.118, 2.67, 24.61], [4.434, 9.794, 20.788], [1.444, 2.746, 24.662], [1.546, 6.171, 24.541], [1.099, 0.754, 23.122], [9.684, 9.851, 20.54], [0.385, 9.445, 18.752], [7.201, 2.695, 20.728], [4.378, 7.938, 19.021], [10.207, 9.85, 22.529], [3.849, 7.79, 22.579], [7.193, 9.425, 20.962], [5.848, 9.34, 19.337], [6.133, 0.057, 24.868], [3.284, 4.632, 16.908], [10.026, 4.402, 18.79], [0.565, 8.83, 16.695], [4.485, 4.236, 18.66], [8.415, 7.78, 20.47], [0.77, 2.768, 18.894], [1.595, 5.978, 16.94], [7.881, 4.314, 23.976], [9.457, 2.139, 19.736], [6.412, 0.939, 22.564], [4.592, 5.975, 20.674], [6.951, 7.648, 19.099], [6.643, 2.752, 24.458], [9.274, 6.046, 23.988], [3.799, 0.941, 22.614], [4.0, 6.028, 24.499], [3.127, 0.998, 20.536], [2.675, 1.136, 24.261], [1.618, 2.376, 20.775], [2.594, 7.905, 14.919], [3.19, 1.54, 18.646], [7.209, 2.696, 12.33], [3.36, 10.327, 16.595], [6.12, 9.328, 17.194], [0.561, 4.096, 14.415], [9.204, 2.038, 14.512], [8.664, 9.865, 11.926], [1.219, 7.411, 15.842], [2.574, 1.369, 16.728], [0.959, 0.825, 17.889], [8.021, 4.438, 14.605], [7.842, 9.012, 16.696], [4.787, 9.212, 14.416], [5.437, 6.53, 14.093], [7.663, 2.763, 14.166], [3.466, 5.865, 12.484], [7.87, 9.54, 15.029], [3.381, 4.828, 14.899], [7.172, 4.958, 19.121], [6.255, 2.656, 17.762], [7.946, 6.951, 13.799], [9.775, 7.643, 18.981], [4.708, 6.014, 17.008]]}, "structure_after_r2SCAN": {"cell_angstrom": [10.5, 10.5, 30.0], "elements": "O O O Si O O O Si Si Si O O O O Si O O O O O O O O O O Si Si O O O Si Si O Si O O Si O O O Si Si Si O Si O O Si O O O O O O O O Si O Si O O Si Si O Si O Si Si O Si O O O Hf O O Hf O O Hf O O O Hf O O Hf Hf Hf O O Hf Hf O O O Hf Hf O O O O O O O Hf O Hf Hf Hf O O O O O O O Hf O O Hf O O Hf O Hf O O O Hf Hf O Hf O O O O O O O O Hf Hf O O O O O O Ba O O W W O O W Ba O W O O O O Ba Ba O O", "tags": "100111011010110110000010100110101110001000001010011100100010110000110111221221111112122221112211212222122111121212221111221121111111212112222121111111111111111111111111", "positions_angstrom": [[8.448, 7.375, 16.337], [8.244, 7.063, 5.132], [1.873, 1.411, 6.951], [4.402, 5.368, 13.614], [2.249, 2.692, 12.512], [0.875, 4.759, 11.902], [1.326, 9.439, 7.22], [6.66, 6.434, 10.532], [10.008, 2.635, 9.599], [7.905, 9.722, 8.427], [6.644, 1.294, 15.043], [9.821, 8.393, 6.41], [7.482, 7.665, 11.191], [2.047, 1.307, 14.694], [4.308, 3.884, 6.34], [2.712, 0.138, 12.3], [5.608, 3.354, 10.233], [9.495, 9.501, 8.757], [7.973, 9.884, 5.217], [5.726, 4.216, 5.617], [7.394, 2.097, 5.484], [3.8, 10.243, 7.445], [0.248, 0.984, 12.759], [7.485, 3.846, 7.534], [7.328, 5.969, 9.144], [7.238, 3.66, 5.921], [0.405, 1.994, 6.7], [1.003, 2.802, 10.14], [6.923, 5.206, 11.588], [1.698, 5.361, 7.687], [3.564, 6.811, 11.134], [2.68, 9.256, 8.068], [3.192, 3.941, 10.409], [2.248, 9.57, 11.146], [9.437, 1.392, 10.5], [7.784, 0.582, 7.547], [1.443, 4.853, 6.157], [3.001, 4.612, 5.646], [5.072, 3.995, 12.933], [8.394, 4.509, 5.142], [8.338, 4.94, 8.392], [3.43, 1.327, 7.341], [1.965, 6.646, 8.626], [0.536, 7.417, 8.683], [7.251, 9.326, 11.331], [4.382, 4.26, 7.944], [9.162, 4.046, 9.503], [0.031, 8.687, 7.813], [7.431, 8.528, 7.389], [2.594, 9.794, 9.595], [3.104, 8.287, 11.615], [6.106, 9.591, 12.351], [0.649, 3.451, 6.064], [0.347, 5.81, 5.353], [7.052, 9.802, 9.776], [4.195, 2.248, 6.253], [9.213, 5.822, 5.668], [9.158, 5.789, 7.295], [6.113, 3.783, 11.708], [9.852, 1.128, 5.82], [2.456, 6.316, 10.085], [1.819, 1.249, 13.076], [8.248, 0.815, 5.993], [3.086, 7.684, 8.008], [8.273, 8.459, 5.974], [10.147, 2.132, 8.096], [1.802, 3.687, 11.236], [4.231, 3.37, 9.328], [3.798, 1.894, 8.813], [9.985, 0.227, 11.519], [0.623, 9.616, 11.12], [5.065, 6.75, 10.47], [8.966, 1.07, 22.322], [5.042, 9.907, 23.022], [8.831, 3.82, 22.051], [3.769, 2.764, 24.22], [5.242, 6.227, 22.71], [2.139, 9.905, 20.032], [9.277, 7.968, 21.867], [3.152, 8.105, 20.199], [1.64, 6.686, 20.862], [9.712, 5.808, 20.672], [0.058, 6.832, 14.344], [2.662, 7.79, 23.966], [9.044, 10.268, 18.045], [0.874, 4.44, 22.527], [5.136, 2.694, 22.68], [7.596, 1.027, 23.858], [0.204, 6.436, 22.51], [2.2, 4.748, 18.76], [4.052, 2.739, 16.142], [8.303, 0.779, 19.776], [2.422, 4.443, 23.829], [3.223, 9.745, 24.415], [1.822, 7.903, 18.581], [6.965, 6.877, 21.701], [10.304, 2.638, 22.787], [3.578, 4.171, 20.17], [5.841, 8.176, 23.511], [6.69, 6.015, 24.207], [3.628, 4.347, 22.184], [6.156, 4.413, 22.303], [4.711, 2.567, 20.614], [8.556, 9.548, 23.82], [0.968, 8.385, 23.057], [0.678, 6.242, 19.11], [6.564, 0.733, 18.68], [5.482, 6.26, 18.589], [8.712, 4.021, 20.001], [7.817, 7.649, 23.381], [1.668, 3.216, 16.7], [8.965, 2.697, 24.339], [4.679, 9.781, 20.621], [1.291, 2.773, 24.392], [1.392, 6.198, 24.271], [0.946, 0.781, 22.851], [10.136, 10.208, 20.346], [0.531, 9.576, 18.617], [7.441, 2.533, 20.119], [4.452, 8.084, 18.69], [10.053, 9.877, 22.258], [3.696, 7.817, 22.308], [7.56, 9.342, 20.319], [6.004, 9.407, 18.948], [5.98, 0.084, 24.597], [3.304, 4.711, 16.778], [10.17, 4.492, 18.511], [0.126, 8.843, 16.524], [4.689, 4.293, 18.456], [8.207, 7.236, 20.098], [0.991, 2.887, 18.582], [1.51, 6.066, 16.639], [7.728, 4.341, 23.705], [9.815, 2.224, 19.46], [6.259, 0.966, 22.293], [4.407, 6.122, 20.388], [6.964, 7.699, 18.55], [6.49, 2.78, 24.188], [9.12, 6.073, 23.717], [3.646, 0.968, 22.344], [3.847, 6.055, 24.229], [3.445, 0.999, 20.206], [2.521, 1.163, 23.99], [2.06, 2.629, 20.361], [2.45, 8.185, 14.873], [3.492, 1.628, 18.34], [7.186, 2.688, 12.291], [3.651, 10.42, 16.336], [6.623, 9.436, 16.78], [0.702, 4.181, 14.274], [9.27, 2.41, 14.453], [8.684, 9.873, 11.904], [1.043, 7.52, 15.63], [2.802, 1.426, 16.48], [1.229, 0.868, 17.633], [7.149, 4.134, 14.98], [8.402, 9.13, 16.551], [4.899, 9.131, 14.423], [5.456, 6.509, 13.964], [7.533, 2.568, 14.145], [3.437, 5.9, 12.425], [8.609, 9.672, 14.92], [3.362, 4.905, 14.776], [7.367, 5.429, 19.348], [6.387, 2.78, 17.383], [7.927, 6.781, 13.82], [9.844, 7.789, 18.959], [4.651, 6.165, 16.818]]}, "run_times": ["melt and quench of 2 cells with the learned potential PET-MAD, 64 runs (168 atoms): 2,217 to 6,016 s each on 4 vCPUs (AMD EPYC, Intel Xeon).", "r²SCAN relaxation, 128 runs (168 atoms): 144 to 1,282 s each on 16 vCPUs (AMD EPYC, Intel Xeon).", "HSE06 single point, 4 runs (168 atoms): 447 to 1,241 s each on 16 vCPUs (AMD EPYC, Intel Xeon)."]}